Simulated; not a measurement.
{"formula": "Ca2In2Ga", "space_group": "C2/m", "property": "orbital make-up of the electronic states", "method": {"name": "r²SCAN, with Löwdin's projections of the states", "program": "our DFT code", "known_error": "In our tests on 61 crystals, our DFT code and VASP agreed within 0.05 eV on a centre and 1 point on a share nine times in ten, but another choice of orbitals often changes a share by 10 to 60% of itself, and typically moves a centre by 0.1 eV, or by 0.3 for an early metal's d and 0.7 for a metal's p."}, "notes": ["Our DFT code projects the states on free atoms' orbitals, made orthogonal by Löwdin's method, and our own script averages over energy, so counts and shares are approximate.", "A shell's centre is the mean energy of the middle 80% of its filled states, over all its element's atoms, and its marks are the means around their 10% and 90% points. Its count includes its share of the bonds, so a formally empty shell has one too.", "Energies are from the Fermi level, and states are counted down to −17 eV. A shell may have gaps between its marks, so its centre is a mean and needn't be a level. Weight in a distant band can pull a mark far out, and the centre too.", "Densities of states are of both spins, and are converged to about 5%, except beside narrow peaks and in dips. Those at the Fermi level are averaged over about 0.1 eV, so beside a steep edge they take in its tail.", "The rest of the states lies in shells that aren't named, such as most elements' outer s, or in no orbital, as between the atoms. Most metals' empty p shells aren't projected on, so their neighbours' counts and shares take in part of that weight.", "The empty d shell of Ca is projected on for the shares, and not for the counts.", "The d shell of Ca is wide enough to take in part of the neighbours' states, so its weight at the Fermi level can be too high.", "These states are calculated without spin–orbit coupling, which would split In 5p."], "values": {"filled_shells": {"In 5s": {"electrons_per_atom": 1.3, "centre_eV": -5.51, "lower_mark_eV": -8.1, "upper_mark_eV": -2.2}, "In 5p": {"electrons_per_atom": 2.6, "centre_eV": -2.09, "lower_mark_eV": -6.1, "upper_mark_eV": -0.4}, "Ga 4s": {"electrons_per_atom": 1.2, "centre_eV": -6.49, "lower_mark_eV": -8.8, "upper_mark_eV": -2.8}, "Ga 4p": {"electrons_per_atom": 2.6, "centre_eV": -2.57, "lower_mark_eV": -6.3, "upper_mark_eV": -0.6}}, "states_at_the_fermi_level_per_eV_per_atom": 0.28, "mean_states_per_eV_per_atom_in_ranges_from_the_fermi_level": {"−1.5 to 0 eV": 0.52, "−0.3 to 0 eV": 0.35, "0 to 0.3 eV": 0.28, "0 to 1.5 eV": 0.49}, "shares_at_the_fermi_level_percent": {"In 5p": 44, "Ca 3d": 33, "Ga 4p": 15, "In 5s": 3, "Ga 4s": 1, "the rest": 4}, "states_at_the_fermi_level_per_eV_per_atom_of_its_element": {"Ca 3d": 0.23, "In 5s": 0.023, "In 5p": 0.31, "Ga 4s": 0.01, "Ga 4p": 0.21}}, "structure": {"cell": {"a": 11.346, "b": 4.558, "c": 11.558, "beta": 116.24}, "sites": [["Ca", "4i", 0.0028, 0, 0.3291], ["Ca", "4i", 0.1861, 0, 0.1135], ["In", "4i", 0.3485, 0, 0.4477], ["In", "4i", 0.4717, 0, 0.1135], ["Ga", "4i", 0.29, 0, 0.6682]], "relaxed_in": "r²SCAN", "starting_structure": "a calculated one from the Alexandria database"}, "ground_state": {"method": "r²SCAN", "program": "our DFT code", "energy_above_hull_meV_per_atom": 39, "magnetic_order": "none"}, "notes_on_the_results": {"notes": ["Within 1.5 eV of the Fermi level the density of states, per eV and atom and averaged over about 0.1 eV, is highest (0.63) at −1.35 eV. It stays above half of that from −2.08 to −0.08 eV, which reaches beyond those 1.5 eV. Within 1.5 eV of the Fermi level it is lowest (0.28) at +0.10 eV."]}, "run_times": {"this_property": ["Our DFT code, r²SCAN single point with density of states, 2 runs (10 atoms, 9×9×9 k-mesh, 16×16×16 k-mesh for the density of states): 1.7 to 1.9 min each on 16 vCPUs (AMD EPYC).", "Of these, the runs added for the analysis of the shells (methods run: r²SCAN) used 27 vCPU-minutes.", "Of these, the runs added for the analysis of the Fermi level (methods run: r²SCAN) used 30 vCPU-minutes.", "A calculation may also rest on runs that weren't added for it."]}}